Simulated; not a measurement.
{"formula": "BaMg2Bi2", "space_group": "P-3m1", "property": "point defect", "of": {"defect": "interstitial Mg"}, "method": {"name": "DD-RSH-CAM supercell at one k-point, with the atoms held where r²SCAN+rVV10 left them after a search in PBEsol, and corrected for its size", "program": "VASP 6.6.1, with our DFT code for the band gap and the permittivities, and pydefect 0.10.1 for the correction", "known_error": "This sort of defect wasn't checked systematically, but donors' levels deeper than 0.1 eV were 0.4 eV from measured ones on average, and anion vacancies' 0.2 eV."}, "notes": ["Charges from +2 to 0 were calculated, in a supercell of 50 atoms whose images lie 11.8 Å apart. There, at one mean-value k-point, away from Γ, VASP relaxed seven defect structures with PBEsol, and then, with r²SCAN+rVV10, the best at each charge that the defect held. A relaxation stops, often at its first step in the second functional, once it is predicted to gain under 4 meV more in the first or 8 meV in the second, and that gain is counted. One that runs out of steps may have up to 50 meV left. The size correction (after Kumagai and Oba) uses a static permittivity of 15.5 to 17.2 by axis.", "Only its likeliest places were calculated, so a lower one may have been missed. Only the nearest neighbours are listed, so longer bonds may be left out.", "The remaining notes are on the crystal's structure and ground state.", "The ground state's two gaps alone don't show whether spin–orbit coupling has inverted the bands.", "Without spin–orbit coupling, the gap in r²SCAN+rVV10 of a compound of Pb, Bi or Po can be far wider than the real one, as it is in PbTe and Bi₂Te₃.", "With spin–orbit coupling a gap in r²SCAN+rVV10 is usually too narrow, unless the bands are inverted, so it needn't be nearer the real one than the gap without."], "caution": "Some of these results are doubtful; see the notes after them.", "values": {"host_band_gap_eV": 1.23, "stable_charges": [2, 1, 0], "further_charges_may_be_stable": true, "transition_levels": [{"charges": "+2/+1", "above_valence_band_eV": null, "below_conduction_band_eV": null}, {"charges": "+1/0", "above_valence_band_eV": null, "below_conduction_band_eV": null}]}, "structure": {"cell": {"a": 4.864, "c": 8.247}, "sites": [["Ba", "1a", 0, 0, 0], ["Mg", "2d", "1/3", "2/3", 0.3778], ["Bi", "2d", "1/3", "2/3", 0.7357]], "relaxed_in": "r²SCAN+rVV10", "starting_structure": "a measured one from the Crystallography Open Database"}, "ground_state": {"method": "r²SCAN+rVV10", "program": "our DFT code", "energy_above_hull_meV_per_atom": 0, "magnetic_order": "none"}, "notes_on_the_results": {"notes": ["VASP then ran DD-RSH-CAM on three of the defect's structures and on the perfect cell, with the atoms held. Those are the states that were stable in r²SCAN or might become so, and the hybrid hasn't tested any other charge. The valence-band top is the perfect cell's highest level, moved by r²SCAN's step from its k-point to the true top, and the gap of 1.2 eV is DD-RSH-CAM's by our DFT code. These values leave out spin–orbit coupling, which narrows the ground state's gap by 0.59 eV. DD-RSH-CAM's share of exact exchange falls from 100% at short range to 10% at long range, which is the inverse of the crystal's electronic permittivity, and is half way between at 0.4 Å.", "A carrier is widely spread in the hybrid. In so small a cell its exchange with itself and the size correction then make its level too deep, so that isn't settled.", "As the Fermi level rises through the gap, the defect's charge goes from +2 to +1, then 0. (+2/+1) isn't settled, and came out 0.68 eV above the valence-band top and 0.55 eV below the conduction-band bottom. (+1/0) isn't settled, and came out 0.92 eV above the valence-band top and 0.31 eV below the conduction-band bottom. No negative state was found to be stable in the gap.", "Counting from the valence-band top, the study from r²SCAN+rVV10's energies, in HSE06's gap of 1.1 eV, has (+2/+1) at 0.70 eV; (+1/0) at 0.96 eV. That puts (+2/+1) 0.42 eV and (+1/0) 0.17 eV below HSE06's conduction-band bottom.", "At a charge of +2, it has 6 Mg at 3.17 Å, 6 Bi at 3.28 to 3.33 Å and 2 Ba at 4.16 to 4.19 Å. At a charge of +1, with one unpaired electron, it has 6 Mg at 3.15 Å, 6 Bi at 3.35 Å and 2 Ba at 4.14 Å. At a charge of 0, it has 6 Mg at 3.10 to 3.15 Å, 6 Bi at 3.36 to 3.40 Å and 2 Ba at 4.09 Å.", "At a charge of +1 and 0 a carrier has a wide orbital, which in so small a cell gains up to 0.15 eV too much by exchange with itself, so it may be bound that much less.", "No run was made at a negative charge, since the search stops where PBEsol shows no level of the defect's own for more electrons, so such a state isn't ruled out."]}, "run_times": {"this_property": ["Our DFT code, r²SCAN DFPT permittivity and Born charges with their ground state (5 atoms, 196 k-points, 847-point k-mesh for the density and further k-points of its own for the field's response): 58 s on 16 vCPUs (AMD EPYC).", "Our DFT code, RPA@r²SCAN dielectric matrix at one q-point with its ground state (5 atoms, 4 k-points, 705 empty bands, 150 eV screening cutoff): 9 s on 16 vCPUs (AMD EPYC).", "Our DFT code, DD-RSH-CAM single point (5 atoms, 144 k-points): 40 s on 16 vCPUs (AMD EPYC).", "Our DFT code, DD-RSH-CAM's screened stand-in single point with band energies (5 atoms, 144 k-points, bands at 2 k-points): 45 s on 16 vCPUs (AMD EPYC).", "Our DFT code, r²SCAN single point, 2 runs (5 atoms): 4 s (75 k-points) and 6 s (288 k-points) on 4 vCPUs (AMD EPYC).", "Our DFT code, r²SCAN single point with band energies, 4 runs (5 atoms): from 5 s (75 k-points, bands at 12 k-points) to 8 s (75 k-points, bands at 68 k-points) on 4 vCPUs (AMD EPYC), summing to 26 s.", "Our DFT code, HSE06 single point with band energies (5 atoms, 144 k-points, bands at 2 k-points): 38 s on 16 vCPUs (AMD EPYC).", "Our DFT code, r²SCAN DFPT Γ-point phonons, permittivity and Born charges with their ground state (5 atoms, 196 k-points, 847-point k-mesh for the density and further k-points of its own for the field's response): 57 s on 16 vCPUs (AMD EPYC).", "pydefect, finite-size charge corrections, 8 runs: 2 s each on 4 vCPUs, summing to 16 s.", "Its runs, timed or not, include those on the perfect crystal, and the semilocal search for the defect's structures."]}}